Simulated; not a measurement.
{"formula": "ZrPt", "space_group": "Cmcm", "property": "barrier to an atom's migration", "of": {"atom": "Pt", "mechanism": "vacancy", "path": "the easiest that leads in all three directions"}, "method": {"name": "r²SCAN in a supercell, on paths from nudged elastic bands in the learned potential PET-MAD", "program": "The DFT code, with UPET 0.3.1 and ASE 3.30 for the paths", "known_error": ""}, "notes": ["The barrier is the least energy, above the lowest form of one isolated vacancy, at which the hops that were found join into one network in three directions. The energy to make the vacancy, its binding to other defects, and zero-point motion are left out.", "The supercell has 48 atoms and repeats every 10.3 Å, with the crystal's lattice held. The vacancy is neutral, since the crystal is a metal.", "The potential's own figures and the size corrections come from structures that the learned potential PET-MAD relaxed and DFT didn't. The potential was trained on r²SCAN.", "Each energy has its own size correction, for the strain between the defect and its periodic copies, which the potential finds in a cell of 288 atoms.", "The search follows a limited number of forms and hops, and can miss a lower path.", "Fixed settings of the search for hops, unless a run says otherwise: BFGS relaxes the defect's forms to 0.015 eV/Å or for 150 steps, whichever comes first. Each hop is first relaxed halfway along, in up to 5 of the roomiest ways past the atoms in between. Only hops that may bear on a barrier, and a few more, get a band, by one of those ways. Another way gets one only if its middle lies below that band's top, so a lower way can be missed. A band starts with 5 to 9 images between its ends, and has springs of 1 eV/Å² and the improved tangent. FIRE moves it to 0.3 eV/Å or for 25 steps, and then, with its top image climbing and looser limits for the others, to 0.04 eV/Å or for 80 steps. A band that passes a resting place is split there. A top image that hasn't settled is then moved on its own, by BFGS. A hop is given up if its ends relax to other places, if over 0.12 eV/Å is left on its top image, or if an atom jumps over 2.2 Å between images. In a larger cell BFGS relaxes each form and saddle to 0.01 eV/Å or for 110 steps, with a saddle kept from moving along its unstable mode, or along its band if none is found. It counts as lost there if its fastest atom's distance to one of its 4 nearest neighbours changes by over 0.3 Å. Any band still running 120 minutes into the search is stopped, and so is any relaxation at 180 minutes.", "Fixed settings of the denser bands in PET-MAD: up to 12 hops that still have no saddle, and may decide the easiest path or the barrier that was asked for, get such bands from two starts, and keep the lower. Those have 7 to 35 images between their ends, whatever number the run has set, and springs of 5 eV/Å². FIRE moves them whole for up to 250 steps, and only then do their top images climb, by BFGS. They are given up 220 minutes into the search, and in this potential the search's other two limits on time are 180 minutes longer than usual.", "Fixed settings of DFT's correction of a hop: it takes up to 10 quasi-Newton steps, which start from the potential's force constants and move no atom over 0.2 Å. They end once the next is predicted to change the energy by under 0.02 eV, or 0.06 after the last that is allowed, and that change is added. A saddle whose first forces reach 0.15 eV/Å (rms) is also tested by a step off it, if any step is left.", "The values leave out spin–orbit coupling."], "caution": "Some of these results are doubtful; see the notes after them.", "structure": {"cell": {"a": 3.441, "b": 10.397, "c": 4.28}, "sites": [["Zr", "4c", 0, 0.1411, 0.25], ["Pt", "4c", 0, 0.4077, 0.25]], "relaxed_in": "r²SCAN", "starting_structure": "a calculated one from the Materials Project"}, "values": {"barrier_in_all_three_directions_eV": 3.39, "hops_calculated_in_DFT": [{"between": "two Pt sites", "length_Å": 4.28, "saddle_above_the_lowest_form_eV": 3.39}], "neighbours_of_the_moving_atom": {"at_the_limiting_saddle": "3 Zr at 2.46 to 2.84 Å, 2 more Zr at 2.88 to 3.26 Å and 4 Pt at 3.26 to 3.78 Å", "nearest_other_atom_there": "Zr at 3.27 Å", "nearest_Zr_there_had_they_not_moved": "1.77 to 3.00 Å", "nearest_Zr_when_it_is_on_its_lattice_site": "7 at 2.77 to 2.98 Å"}, "size_correction_in_the_barrier_eV": 0.01, "by_the_learned_potential_alone": {"barrier_in_all_three_directions_eV": 2.69, "energies_along_the_limiting_hop_without_size_correction_eV": [0.0, 0.09, 0.85, 1.9, 2.67, 1.79, 0.62, 0.07, 0.01], "limiting_hop_bows_by_Å": 0.3}}, "ground_state": {"method": "r²SCAN", "program": "dft", "energy_above_hull_meV_per_atom": 0, "magnetic_order": "none"}, "notes_on_the_results": {"notes": ["The path also needs 1 other kind of hop, with a lower saddle, which this calculation left to the potential. Only hops between Pt's own sites were tried, though in an alloy a path through another element's may be lower.", "On the potential's vacancy and saddle, r²SCAN found forces of 0.12 eV/Å (rms). Relaxing them in r²SCAN moved atoms by up to 0.08 Å. That took 1 step for the vacancy and 1 step for the saddle.", "Of 7 candidate hops, the potential has a finished band for 4. With no correction for the cell's size, it has the limiting hop's top at 2.67 eV. The lowest hops that this calculation left to the potential are one of 2.87 Å in the bc plane, with its top at 1.36 eV; one of 3.44 Å along a, at 1.78 eV; one of 4.28 Å along c, at 3.42 eV. Those with no finished band include one of 5.49 Å along ⟨101⟩, whose roughly relaxed middle lies at 4.00 eV.", "The easiest path, which crosses the crystal along c, takes 1.80 eV, by a calculation that rests partly on structures which only the potential relaxed.", "In the supercell the potential has 1.36 eV for the saddle that limits its own easiest path, and on the same structures, with no atom moved, a second potential, PET-OMat, has 1.56 eV."]}, "run_times": {"this_property": ["The learned potential PET-MAD, relaxations and nudged elastic bands for a vacancy's hops, then single points of the smaller cell in PET-OMat (47 atoms, at least 4 paths, minima and saddles relaxed again with 287 atoms): 2.1 min on 16 vCPUs (Intel Xeon).", "The learned potential PET-MAD, finite-difference Hessian to precondition DFT's steps, 2 runs (47 atoms): 24 to 37 s each on 4 vCPUs.", "r²SCAN single point, 5 runs (47 atoms, 72 k-points): 48 s to 2.6 min each on 16 vCPUs, summing to 7.3 min.", "Together these used 2.6 vCPU-hours."]}}